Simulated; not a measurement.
{"formula": "Na3CeY3Se8", "space_group": "R-3m", "property": "refractive index and optical absorption", "method": {"name": "r²SCAN+rVV10 by independent particles, moved to HSE06's gap, without excitons, local fields, phonons or spin–orbit coupling", "program": "dft", "known_error": "In our tests on 54 crystals with direct gaps over 1.2 eV, it missed the refractive index measured below the gap by 3% on average, while Abbe numbers were about a quarter too high, and absorption near the edge was often only half the measured."}, "notes": ["r²SCAN+rVV10 misplaces the f levels of Ce, so the transitions from or to them are unreliable.", "The onsets share the error of HSE06's gap. In our three tests on gaps that end in an empty f level, HSE06 without spin–orbit coupling lay 0 to 1.1 eV above the measured optical gap.", "The remaining notes are on the crystal's structure and ground state.", "r²SCAN leaves the 4f electron of trivalent Ce at the Fermi level, which can make an insulator a metal. A partly filled 4f shell has several states in r²SCAN, and a calculation can end in one that is up to 0.1 eV per atom above the lowest.", "The gap in r²SCAN+rVV10 is typically 20 to 30% too narrow, by our tests."], "caution": "Some of these results are doubtful; see the notes after them.", "values": {"refractive_index_at_long_wavelengths": 2.38, "electronic_permittivity": 5.66, "refractive_index_at_589_nm": 2.62, "refractive_index_at_589_nm_by_polarisation": {"across c": 2.72, "along c": 2.41}, "birefringence_at_long_wavelengths": 0.196, "birefringence_at_589_nm": 0.317, "abbe_number": null, "onset_of_direct_absorption_at_1_per_μm_eV": 2.36, "onset_above_band_gap_eV": 0.31, "onset_of_direct_absorption_at_10_per_μm_eV": 2.65, "direct_absorption_at_589_nm_per_μm": 0, "efficiency_of_an_ideal_solar_cell_0.5_μm_thick_by_direct_absorption_percent": 13.4}, "structure": {"cell": {"a": 8.256, "c": 20.515}, "sites": [["Na", "9d", 0.5, 0, 0.5], ["Ce", "3a", 0, 0, 0], ["Y", "9e", 0.5, 0, 0], ["Se", "6c", 0, 0, 0.2554], ["Se", "18h", 0.1666, 0.8334, 0.0769]], "relaxed_in": "r²SCAN+rVV10", "starting_structure": "a calculated one from the Alexandria database"}, "ground_state": {"method": "r²SCAN+rVV10", "program": "dft", "energy_above_hull_meV_per_atom": 43, "magnetic_order": "none"}, "notes_on_the_results": {"notes": ["Every transition is moved up by 0.96 eV, which makes the least direct gap 2.13 eV, as in HSE06. The band gap in HSE06 is 2.04 eV, and without phonons nothing is absorbed between the two.", "The transition across r²SCAN+rVV10's least direct gap, at Γ, is forbidden or nearly so: its Kane energy 2|p|²/m is under 0.01 eV. The first transition at that point whose mean Kane energy is 1 eV or more lies 1.83 eV higher.", "The polarisations' onsets lie close together: their spread, from where one reaches 1 per μm to where all do, is 0.08 eV.", "Up to 9 eV, the mean ε₂, smoothed by 0.1 eV, has peaks of 3.3 at 2.9 eV, 8.4 at 4.6 eV and 8.6 at 7.1 eV.", "The mean index rises by 0.4111 from 656 to 486 nm, for an Abbe number of 4.0, which doesn't count, since the crystal absorbs at or near those wavelengths.", "Sunlight (AM1.5G) offers 13.6 mA/cm² above the band gap of 2.04 eV, of which a film 500 nm thick on a mirror, with no reflection at its front, absorbs 8.4 by direct transitions. With only the radiative loss of a perfect absorber with that gap, a film's efficiency would be 13.4%.", "Spin–orbit coupling, which is left out, narrows the least direct gap by 0.18 eV, and may move the onsets by as much. The absorption at 589 nm could then be much stronger.", "The remaining notes are on the crystal's structure and ground state.", "Its Ce comes out tetravalent, with no moment, which is doubtful in a compound without N, O, F or Cl: in our tests Ce was trivalent in all 30 such compounds that had a gap and a measured structure, though most of their formulas ask for that. So the real crystal, if it exists, may have moments on Ce, and then a narrower gap or none, whatever the method's usual error."]}, "run_times": {"this_property": ["HSE06 single point with band energies (15 atoms, 50 k-points, bands at 4 k-points): 4.8 min on 16 vCPUs (Intel Xeon).", "r²SCAN+rVV10 single point with independent-particle optics (15 atoms, 50 k-points, 200 bands, k·p interpolation between the k-points): 2.1 min on 4 vCPUs (Intel Xeon).", "r²SCAN+rVV10 single point with independent-particle optics (15 atoms, 50 k-points, 1 k-point for the optics, 51 empty bands): 56 s on 4 vCPUs (Intel Xeon).", "Together these used 89 vCPU-minutes."]}}